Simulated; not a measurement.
{"formula": "YbNbO4", "space_group": "C2/c", "property": "band gap and magnetic moments under pressure", "method": {"name": "r²SCAN, from cells of slightly less and more volume with the shape and atoms relaxed, at 0 K", "program": "dft", "known_error": "In our tests of r²SCAN on nine mostly stiff crystals without moments, the gap's dE/d ln V was on average 1.0 eV from the measured one and its dE/dP 7 meV per GPa, though a soft crystal's error per GPa can be many times that, and those tests say nothing of a magnet's slopes."}, "notes": ["The slopes leave out spin–orbit coupling, which can change them.", "The remaining notes are on the crystal's structure and ground state.", "r²SCAN binds trivalent Yb too weakly, by about 0.6 eV for each Yb atom beyond its usual error, and divalent YbCl₂ by 0.4, in our tests against measurement. It also puts Yb's filled 4f levels too high, which narrows the gap of a compound of divalent Yb or closes it.", "Beside the open 4f shell of trivalent Ce, Eu or Yb, the gap in r²SCAN usually opens at the 4f levels, and was 4 to 8 times too narrow in our tests on five oxides.", "With spin–orbit coupling a gap in r²SCAN is usually too narrow, so it needn't be nearer the real one than the gap without.", "r²SCAN can choose the wrong magnetic order, or give one to a crystal that really has none."], "caution": "Some of these results are doubtful; see the notes after them.", "values": {"gap_slope_with_pressure_meV_per_GPa": null, "gap_slope_with_log_volume_eV": null, "least_direct_gap_slope_with_log_volume_eV": null, "log_moment_slope_with_log_volume": 0.01, "hydrostatic_bulk_modulus_GPa": 156}, "structure": {"cell": {"a": 7.029, "b": 10.821, "c": 5.065, "beta": 132.15}, "sites": [["Yb", "4e", 0, 0.1279, 0.25], ["Nb", "4e", 0, 0.6099, 0.25], ["O", "8f", 0.1652, 0.2871, 0.6652], ["O", "8f", 0.2485, 0.4685, 0.2053]], "relaxed_in": "r²SCAN", "starting_structure": "a calculated one from the Materials Project"}, "ground_state": {"method": "r²SCAN", "program": "dft", "energy_above_hull_meV_per_atom": 0, "band_gap_eV": 0.9, "band_gap_with_spin_orbit_eV": 0.73, "magnetic_order": "ferromagnetic", "kind_of_order_is_decided_in_this_method": false}, "notes_on_the_results": {"notes": ["With 2% less and more volume (steps of 0.02 in ln V), and the shape and atoms relaxed, in the same magnetic order, the pressure changes by +3.26 and −2.96 GPa, which is a bulk modulus of 156 GPa. Each 1% of volume changes a by 0.32%, b by 0.44% and c by 0.27%, and the angles too.", "The r²SCAN gap changes by +41 meV when squeezed and by −50 meV when stretched. Those make no single slope. The squeezed side alone gives a dE/d ln V of −2.05 eV and the stretched side −2.52, and neither counts as a result.", "The least direct gap changes by +39 meV when squeezed and by −50 meV when stretched. Those make no single slope. The squeezed side alone gives a dE/d ln V of −1.97 eV and the stretched side −2.48, and neither counts as a result.", "The integral of the spin density's size, which is 0.17 μB per atom, changes by 0.00% when squeezed and by +0.02% when stretched, so d ln m/d ln V is 0.01. The net moment doesn't change.", "The remaining notes are on the crystal's structure and ground state.", "The magnetic order is undecided, since the lowest states are too close to rank with confidence.", "The gap depends on the order: in r²SCAN and on the same k-points, another state, with opposed spins and no net moment, has a gap that is 0.10 eV wider."]}, "run_times": {"this_property": ["r²SCAN relaxation in a fixed cell, 9 runs (12 atoms, 288 k-points, spin-polarised): from 60 s (2 steps) to 4.6 min (8 steps) on 16 vCPUs (AMD EPYC), summing to 21 min.", "r²SCAN single point with band energies, 3 runs (12 atoms, 288 k-points, spin-polarised): from 48 s (bands at 65 k-points) to 86 s (bands at 45 k-points) on 16 vCPUs (AMD EPYC), summing to 3.2 min.", "Together these used 6.3 vCPU-hours."]}}